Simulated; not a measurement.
{"formula": "Ge2SeS", "space_group": "Pmc2_1", "property": "point defect", "of": {"defect": "F on Se's site"}, "method": {"name": "HSE06 supercell at one k-point, with the atoms held where r²SCAN+rVV10 left them after a search in PBEsol, and corrected for its size", "program": "VASP 6.6.1, with our DFT code for the band gap and the permittivities, our DFT code for the step to the valence-band top, and pydefect 0.10.1 for the correction", "known_error": "Twenty donors' levels were 0.13 eV from measured ones on average, but the eight deeper than 0.1 eV were 0.3 off and the worst 1.2. Any check of this hybrid's levels against measurement, here or in the notes, used r²SCAN's step from the supercell's highest filled level to the valence-band top. None was repeated with the hybrid's own step, which is used here. That step is calculated in our DFT code, and is taken to be the same in VASP."}, "notes": ["Charges from +1 to −1 were calculated, in a supercell of 48 atoms whose images lie 9.7 Å apart. There, at one mean-value k-point, away from Γ, VASP relaxed nine defect structures with PBEsol, and then, with r²SCAN+rVV10, the best at each charge that the defect held. A relaxation stops, often at its first step in the second functional, once it is predicted to gain under 4 meV more in the first or 8 meV in the second, and that gain is counted. One that runs out of steps may have up to 50 meV left. The size correction (after Kumagai and Oba) uses a static permittivity of 17 to 22 by axis.", "Only the nearest neighbours are listed, so longer bonds may be left out.", "The remaining notes are on the crystal's structure and ground state.", "The gap in r²SCAN+rVV10 is typically 20 to 30% too narrow, by our tests."], "values": {"host_band_gap_eV": 1.55, "stable_charges": [1, -1], "transition_levels": [{"charges": "+1/-1", "above_valence_band_eV": 1.1, "below_conduction_band_eV": 0.46}]}, "structure": {"cell": {"a": 3.703, "b": 4.499, "c": 10.748}, "sites": [["Ge", "2a", 0, 0.1086, 0], ["Ge", "2b", 0.5, 0.3558, 0.2485], ["Se", "2a", 0, 0.2617, 0.7685], ["S", "2b", 0.5, 0.2392, 0.4682]], "relaxed_in": "r²SCAN+rVV10", "starting_structure": "a calculated one from the Materials Project"}, "ground_state": {"method": "r²SCAN+rVV10", "program": "our DFT code", "energy_above_hull_meV_per_atom": 31, "magnetic_order": "none"}, "notes_on_the_results": {"notes": ["VASP then ran HSE06 on three of the defect's structures and on the perfect cell, with the atoms held. Those are the states that were stable in r²SCAN or might become so, and the hybrid hasn't tested any other charge. The valence-band top is the perfect cell's highest level, moved by HSE06's own step from its k-point to the true top, and the gap of 1.6 eV is HSE06's by our DFT code. The step from the perfect cell's highest filled level to the valence-band top is 0.27 eV, by two HSE06 runs in our DFT code on r²SCAN+rVV10's structures: the perfect supercell at its one k-point, and the crystal's own cell on a k-mesh. Having only one k-point shifts that level, usually downwards through the exact exchange, and counting the step from it cancels that error.", "As the Fermi level rises through the gap, the defect's charge goes from +1 to −1. (+1/−1) lies 1.10 eV above the valence-band top and 0.46 eV below the conduction-band bottom. It takes more than one electron at once (negative U), and there the charge 0 lies 0.17 eV higher.", "Counting from the valence-band top, the study from r²SCAN+rVV10's energies, in the same gap, has (+1/−1) at 0.99 eV.", "At a charge of +1, it has 2 Ge at 2.03 to 2.08 Å, where Se had 3 Ge at 2.54 to 2.58 Å (of which 1 Ge is now 3.56 Å away), and lies 0.8 Å off the site. At a charge of −1, it has 1 Ge at 1.92 Å, where Se had 3 Ge at 2.54 to 2.58 Å (of which 2 Ge are now 3.20 to 3.35 Å away), and lies 1.1 Å off the site."]}, "run_times": {"this_property": ["Our DFT code, r²SCAN single point, 2 runs (8 atoms): 10 s (60 k-points) and 10 s (210 k-points) on 4 vCPUs (Intel Xeon 6975P-C).", "Our DFT code, r²SCAN single point with band energies, 5 runs (8 atoms): from 6 s (60 k-points, bands at 10 k-points) to 17 s (60 k-points, bands at 84 k-points) on 4 vCPUs, summing to 50 s.", "Our DFT code, HSE06 single point with band energies (8 atoms, 96 k-points, bands at 4 k-points): 69 s on 16 vCPUs (AMD EPYC).", "Our DFT code, r²SCAN DFPT Γ-point phonons, permittivity and Born charges with their ground state (8 atoms, 120 k-points, 360-point k-mesh for the density and further k-points of its own for the field's response): 1.8 min on 16 vCPUs (AMD EPYC).", "pydefect, finite-size charge corrections, 10 runs: 2 to 4 s each on 4 vCPUs (AMD EPYC), summing to 25 s.", "Our DFT code, HSE06 single point of the perfect supercell for the step to the valence-band top (48 atoms, 1 k-point): 33 s on 16 vCPUs (Intel Xeon).", "Our DFT code, HSE06 single point with band edges for the step to the valence-band top (8 atoms, 126 k-points): 11 s on 16 vCPUs (Intel Xeon).", "Its runs, timed or not, include those on the perfect crystal, and the semilocal search for the defect's structures."]}}